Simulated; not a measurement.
{"material": "amorphous Hf₀.₉Mg₀.₁O₁.₉ on GaN", "family": "amorphous insulators on GaN and silicon carbide", "design": {"channel": "GaN", "host": "Hf", "guest": "Mg", "share": 0.1, "nitrogen": 0}, "what": "one cell of amorphous Hf₀.₉Mg₀.₁O₁.₉", "formula": "Hf32Mg4O68", "method": "Quenched from the melt with the learned potential PET-MAD, which also gave the vibrations, and relaxed with its cell in r²SCAN (our DFT code). The gap with vibrations is from one snapshot, so its difference from the gap at rest is noisy. A gap is at Γ. It passes over one filled level for every 20 anions, and up to as many empty ones that are spread over fewer than ten atoms. The optical permittivity is from r²SCAN in VASP.", "check_against_measurements": {"summary": "Barriers for holes were compared with 18 photoemission values from three groups, mostly of simple oxides on GaN. A change of insulator within one group's values was 0.63 eV off, against 1.03 eV for predicting no change, but among the metal oxides alone it was hardly better than predicting no change. Barriers for electrons failed the same check (1.6 eV off, no better than no change), and oxynitrides, the interface's own dipole and the other properties are unchecked.", "properties": {"barrier for holes": {"bar": "missed, with an error in a change of 0.63 eV, where 0.5 was allowed and predicting no change gives 1.03", "least_change_taken_as_resolved": "0.65 eV"}}, "failed": {"barrier for electrons": "an error in a change of 1.63 eV, against a bar of 0.50 and 1.60 for predicting no change"}}, "known_limit": "Against 12 measured cases on GaN and SiC, ten of this method's conduction edges were within about 0.8 eV, as often high as low. MgO's was about 3 eV too low, and that of an oxide of Al and Ti 1.5 eV too high. So a change in the barrier for electrons between insulators was no better than predicting none.", "caveats": ["By our own rule, a cell is partly crystallised if its cations' strongest Bragg peak is over half a perfect crystal's. Glassy ones have 0.15 to 0.4 of it, and some lie between.", "The hybrid's gaps of these glasses can miss those of real films by about 2 eV either way. Silica's is 9.9 eV against a measured 8.9 (Afanas'ev and Stesmans, 2000), and MgO's barriers on GaN are 2.3 eV for holes and 0.1 for electrons, against a measured 1.2 and 2.8 (Supardan and colleagues, 2019)."], "quench_ps": 13.8, "partly_crystallised": false, "density_g_cm3": 8.739, "optical_permittivity_zz": 4.077, "gap_ev": {"r2scan": 4.594, "hse06": 5.696, "dielectric_dependent_pbe0": 6.414, "dielectric_dependent_pbe0_with_vibrations": 5.779}, "cations": {"Hf": {"anions_around": 6.438, "median_bond_angstrom": 2.111}, "Mg": {"anions_around": 5.25, "median_bond_angstrom": 2.068}}, "largest_force_left_ev_angstrom": 0.02, "structure_from_learned_potential": {"lattice_angstrom": [[10.951, 0.0, 0.0], [0.0, 10.951, 0.0], [0.0, 0.0, 10.951]], "sites_fractional": [["O", 0.2694, 0.6673, 0.3822], ["Hf", 0.5717, 0.3498, 0.4175], ["Hf", 0.2995, 0.9928, 0.1276], ["Hf", 0.0103, 0.3037, 0.4686], ["O", 0.6166, 0.5671, 0.7385], ["O", 0.5695, 0.2385, 0.2651], ["O", 0.9415, 0.3206, 0.6411], ["Hf", 0.5274, 0.7654, 0.1386], ["Hf", 0.5577, 0.1731, 0.6669], ["Mg", 0.7083, 0.2313, 0.9273], ["O", 0.6006, 0.1835, 0.4857], ["O", 0.878, 0.0528, 0.6753], ["Hf", 0.9921, 0.2559, 0.0335], ["Hf", 0.2357, 0.6436, 0.1927], ["O", 0.2938, 0.8669, 0.5959], ["O", 0.3785, 0.1568, 0.5925], ["O", 0.9275, 0.1308, 0.4481], ["O", 0.2197, 0.9097, 0.9693], ["Hf", 0.7619, 0.9423, 0.7677], ["O", 0.9652, 0.4678, 0.39], ["Hf", 0.2389, 0.045, 0.5544], ["Hf", 0.5219, 0.0697, 0.3256], ["O", 0.5223, 0.9541, 0.1786], ["O", 0.5468, 0.7391, 0.5141], ["O", 0.9212, 0.8998, 0.3846], ["Mg", 0.299, 0.8385, 0.401], ["O", 0.8952, 0.2788, 0.8632], ["Mg", 0.5081, 0.0082, 0.9107], ["O", 0.3252, 0.4635, 0.7053], ["Hf", 0.6684, 0.6875, 0.8674], ["O", 0.6031, 0.3913, 0.9555], ["O", 0.6433, 0.0851, 0.8198], ["Hf", 0.7949, 0.5052, 0.3252], ["O", 0.1194, 0.9846, 0.1546], ["O", 0.435, 0.961, 0.4467], ["O", 0.1452, 0.2133, 0.5845], ["O", 0.3348, 0.8213, 0.1961], ["Hf", 0.894, 0.7634, 0.2429], ["O", 0.8987, 0.9392, 0.1648], ["O", 0.2058, 0.4729, 0.2484], ["O", 0.3865, 0.3225, 0.1163], ["O", 0.6632, 0.5064, 0.4678], ["Hf", 0.9629, 0.718, 0.704], ["O", 0.6149, 0.8106, 0.7412], ["O", 0.0267, 0.0982, 0.9248], ["O", 0.97, 0.757, 0.0614], ["Hf", 0.0222, 0.0399, 0.3028], ["O", 0.0735, 0.6962, 0.5663], ["O", 0.6343, 0.4624, 0.2192], ["Hf", 0.7248, 0.9539, 0.0992], ["O", 0.1192, 0.2176, 0.3415], ["O", 0.1782, 0.6182, 0.0158], ["Hf", 0.7038, 0.6651, 0.5553], ["O", 0.062, 0.6885, 0.2744], ["O", 0.3736, 0.4577, 0.929], ["O", 0.3781, 0.0931, 0.9947], ["O", 0.5996, 0.6212, 0.026], ["O", 0.5005, 0.3588, 0.6012], ["O", 0.0319, 0.4279, 0.0459], ["Hf", 0.1135, 0.5891, 0.4311], ["O", 0.7165, 0.0402, 0.315], ["O", 0.8279, 0.9623, 0.9435], ["O", 0.6397, 0.9973, 0.602], ["O", 0.9364, 0.1692, 0.1917], ["O", 0.0534, 0.8342, 0.8196], ["Hf", 0.5047, 0.4228, 0.7841], ["Hf", 0.3092, 0.2581, 0.9519], ["Hf", 0.307, 0.3354, 0.5736], ["Hf", 0.7544, 0.2153, 0.2207], ["O", 0.5927, 0.8526, 0.9816], ["O", 0.1779, 0.2291, 0.0888], ["Hf", 0.2581, 0.2967, 0.2509], ["Mg", 0.7418, 0.4812, 0.0564], ["O", 0.3063, 0.706, 0.7997], ["Hf", 0.4879, 0.8779, 0.6123], ["O", 0.4182, 0.6105, 0.1647], ["Hf", 0.2325, 0.5561, 0.843], ["O", 0.1608, 0.4267, 0.5062], ["O", 0.1694, 0.9737, 0.4025], ["O", 0.0463, 0.5763, 0.8122], ["Hf", 0.8274, 0.4174, 0.7508], ["O", 0.4139, 0.9565, 0.771], ["O", 0.8077, 0.6765, 0.3963], ["Hf", 0.9836, 0.588, 0.9942], ["O", 0.8174, 0.5362, 0.9044], ["O", 0.8094, 0.319, 0.0799], ["O", 0.6759, 0.315, 0.7403], ["O", 0.3475, 0.1148, 0.2612], ["O", 0.4438, 0.2465, 0.8108], ["O", 0.8251, 0.7647, 0.8323], ["Hf", 0.812, 0.9972, 0.4956], ["O", 0.8217, 0.8278, 0.6032], ["O", 0.1636, 0.2834, 0.8396], ["O", 0.6755, 0.1233, 0.0712], ["Hf", 0.0329, 0.1781, 0.7514], ["Hf", 0.497, 0.4606, 0.0923], ["Hf", 0.2421, 0.8773, 0.7911], ["O", 0.777, 0.3233, 0.3689], ["O", 0.847, 0.5752, 0.6509], ["O", 0.8538, 0.5805, 0.1635], ["O", 0.3805, 0.3445, 0.3988], ["O", 0.1511, 0.0275, 0.7138], ["O", 0.6996, 0.7883, 0.1977], ["Hf", 0.0216, 0.9251, 0.9949]]}, "structure_after_r2scan": {"lattice_angstrom": [[10.682, 0.136, -0.09], [0.136, 11.166, -0.235], [-0.09, -0.235, 10.994]], "sites_fractional": [["O", 0.2758, 0.6739, 0.3848], ["Hf", 0.5857, 0.3419, 0.4409], ["Hf", 0.2985, 0.9936, 0.1196], ["Hf", 0.9997, 0.3128, 0.4636], ["O", 0.6159, 0.5512, 0.7495], ["O", 0.5669, 0.2385, 0.2888], ["O", 0.9359, 0.3232, 0.6387], ["Hf", 0.5246, 0.7666, 0.1319], ["Hf", 0.5647, 0.1643, 0.6711], ["Mg", 0.709, 0.2288, 0.9241], ["O", 0.6523, 0.182, 0.5069], ["O", 0.8738, 0.053, 0.6746], ["Hf", 0.9928, 0.2562, 0.0327], ["Hf", 0.2381, 0.6469, 0.1991], ["O", 0.292, 0.8715, 0.5864], ["O", 0.3882, 0.1468, 0.5825], ["O", 0.9258, 0.1389, 0.4477], ["O", 0.2212, 0.9104, 0.9629], ["Hf", 0.7676, 0.9318, 0.7647], ["O", 0.9676, 0.4786, 0.3892], ["Hf", 0.2351, 0.0478, 0.5533], ["Hf", 0.5163, 0.0666, 0.3181], ["O", 0.5113, 0.9574, 0.1666], ["O", 0.5404, 0.7319, 0.5071], ["O", 0.9082, 0.9117, 0.3868], ["Mg", 0.2983, 0.8437, 0.3922], ["O", 0.8987, 0.285, 0.8601], ["Mg", 0.509, 0.0093, 0.9094], ["O", 0.3227, 0.4575, 0.7097], ["Hf", 0.6676, 0.6853, 0.867], ["O", 0.6026, 0.3892, 0.9581], ["O", 0.6458, 0.0778, 0.8183], ["Hf", 0.7948, 0.5099, 0.3219], ["O", 0.1167, 0.9956, 0.1496], ["O", 0.4454, 0.9535, 0.4342], ["O", 0.1449, 0.2139, 0.5845], ["O", 0.3276, 0.8225, 0.1916], ["Hf", 0.892, 0.7679, 0.246], ["O", 0.8974, 0.9384, 0.1666], ["O", 0.2123, 0.4789, 0.2569], ["O", 0.392, 0.3253, 0.1221], ["O", 0.6647, 0.5058, 0.4662], ["Hf", 0.9643, 0.7105, 0.7058], ["O", 0.6217, 0.7949, 0.7269], ["O", 0.0212, 0.0977, 0.9226], ["O", 0.9792, 0.7594, 0.0672], ["Hf", 0.0126, 0.0446, 0.299], ["O", 0.0867, 0.6828, 0.5777], ["O", 0.6467, 0.4441, 0.2071], ["Hf", 0.7189, 0.9606, 0.1017], ["O", 0.1133, 0.2278, 0.3374], ["O", 0.1834, 0.6132, 0.0208], ["Hf", 0.7064, 0.6712, 0.5534], ["O", 0.0614, 0.6897, 0.2833], ["O", 0.3709, 0.4556, 0.9336], ["O", 0.3741, 0.0945, 0.9922], ["O", 0.5937, 0.6218, 0.0225], ["O", 0.5031, 0.3461, 0.6084], ["O", 0.0259, 0.4291, 0.0497], ["Hf", 0.1259, 0.5849, 0.4322], ["O", 0.7114, 0.0486, 0.2936], ["O", 0.8247, 0.9616, 0.945], ["O", 0.638, 0.9873, 0.6025], ["O", 0.9276, 0.1687, 0.1858], ["O", 0.0472, 0.841, 0.8143], ["Hf", 0.5046, 0.415, 0.7913], ["Hf", 0.3108, 0.2585, 0.9557], ["Hf", 0.3047, 0.3286, 0.5768], ["Hf", 0.7442, 0.2284, 0.2114], ["O", 0.5915, 0.8498, 0.9761], ["O", 0.1792, 0.235, 0.0916], ["Hf", 0.2598, 0.3012, 0.2559], ["Mg", 0.7444, 0.4782, 0.0521], ["O", 0.3028, 0.7071, 0.7986], ["Hf", 0.4875, 0.8734, 0.6047], ["O", 0.4265, 0.6147, 0.1769], ["Hf", 0.2344, 0.561, 0.8444], ["O", 0.1604, 0.4237, 0.5076], ["O", 0.1664, 0.9812, 0.3968], ["O", 0.046, 0.5758, 0.8186], ["Hf", 0.8214, 0.4196, 0.7524], ["O", 0.4162, 0.9467, 0.7701], ["O", 0.8005, 0.6806, 0.3934], ["Hf", 0.9842, 0.5885, 0.0008], ["O", 0.8163, 0.538, 0.9065], ["O", 0.8076, 0.3152, 0.0704], ["O", 0.6772, 0.3064, 0.7489], ["O", 0.3439, 0.1187, 0.2573], ["O", 0.443, 0.2413, 0.8119], ["O", 0.8271, 0.7596, 0.8408], ["Hf", 0.8039, 0.0216, 0.4973], ["O", 0.8314, 0.818, 0.6108], ["O", 0.1614, 0.2772, 0.8441], ["O", 0.6635, 0.1266, 0.0659], ["Hf", 0.029, 0.1797, 0.7505], ["Hf", 0.4941, 0.4634, 0.0936], ["Hf", 0.2395, 0.8775, 0.7835], ["O", 0.7948, 0.3279, 0.3673], ["O", 0.8415, 0.5733, 0.6536], ["O", 0.8508, 0.5869, 0.1631], ["O", 0.3834, 0.339, 0.4095], ["O", 0.1494, 0.0296, 0.7113], ["O", 0.6958, 0.7969, 0.1964], ["Hf", 0.0168, 0.9267, 0.9936]]}, "run_times": ["r²SCAN and HSE06 on the channel's crystal in our DFT code (4 atoms): 11 s on 16 vCPUs (Intel Xeon).", "melt, quench and vibrations of the glass with PET-MAD, 6 runs (104 atoms): 1,799 to 2,653 s each on 4 vCPUs (AMD EPYC).", "r²SCAN relaxation of the glass in our DFT code, 6 runs (104 atoms): 200 to 712 s each on 16 vCPUs (AMD EPYC).", "levels of the glass in our DFT code, once with HSE06 and twice with dielectric-dependent PBE0, 6 runs (104 atoms): 451 to 629 s each on 16 vCPUs (AMD EPYC).", "melt and quench of the insulator on the channel with PET-MAD, 10 runs (284 atoms): 1,389 to 2,737 s each on 16 vCPUs (AMD EPYC).", "r²SCAN relaxation of the stack in our DFT code, 10 runs (374 atoms): 408 to 1,107 s each on 16 vCPUs (AMD EPYC, Intel Xeon)."]}